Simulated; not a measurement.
{"formula": "In2Te5", "space_group": "I4/m", "property": "electronic permittivity and Born charges", "method": {"name": "HSE06 perturbation theory, with the ions held, on the structure from r²SCAN+rVV10", "program": "dft", "known_error": "In our tests of HSE06 on 19 crystals without moments, the electronic permittivity was typically 2% from the measured one, and at worst 35% too low."}, "notes": ["The indices and the reflectance, at normal incidence, hold well below the gap and above the vibrations, and the polarisability is by Clausius and Mossotti's relation. A single permittivity is a mean over directions, and the single index and the reflectance follow from the mean electronic permittivity. The principal indices are listed lowest first, and the birefringence is their spread.", "Tensors have x along a and y in the plane of a and b, and a Born tensor is that of the atom at its site's listed position, with a row for each direction of the field. An element's sites are numbered in the structure's order.", "The structure's stability wasn't tested in HSE06.", "The values leave out spin–orbit coupling.", "The remaining notes are on the crystal's structure and ground state.", "The gap in r²SCAN+rVV10 is typically 20 to 30% too narrow, by our tests."], "caution": "Some of these results are doubtful; see the notes after them.", "structure": {"cell": {"a": 8.105, "c": 7.352}, "sites": [["In", "4d", 0, 0.5, 0.25], ["Te", "2a", 0, 0, 0], ["Te", "8h", 0.1947, 0.3201, 0]], "relaxed_in": "r²SCAN+rVV10", "starting_structure": "a calculated one from the Alexandria database"}, "values": {"electronic_permittivity": 12.0, "refractive_index": 3.46, "principal_refractive_indices": [3.055, 3.65, 3.65], "birefringence": 0.596, "reflectance_below_the_gap": 0.305, "electronic_polarisability_Å3_per_formula_unit": 45.3, "electronic_permittivity_tensor": [[13.3, 0, 0], [0, 13.3, 0], [0, 0, 9.33]], "born_charges_e": [{"site": "In", "mean": 3.14, "tensor": [[2.86, 1.17, 0], [-1.17, 2.86, 0], [0, 0, 3.69]]}, {"site": "Te1", "mean": 3.62, "tensor": [[5.85, -1.44, 0], [1.44, 5.85, 0], [0, 0, -0.83]]}, {"site": "Te2", "mean": -2.47, "tensor": [[-1.64, -0.24, 0], [0.21, -4.14, 0], [0, 0, -1.64]]}]}, "ground_state": {"method": "r²SCAN+rVV10", "program": "dft", "energy_above_hull_meV_per_atom": 0, "magnetic_order": "none"}, "notes_on_the_results": {"notes": ["Where the gap without exact exchange is narrow or closed, as it is here, HSE06's electronic permittivity can be far off."]}, "run_times": {"this_property": ["HSE06 single point (7 atoms, 32 k-points): 17 s on 16 vCPUs (AMD EPYC).", "HSE06 DFPT permittivity and Born charges with their ground state (7 atoms, 32 k-points, further k-points of its own for the field's response): 4.5 min on 16 vCPUs (AMD EPYC).", "Together these used 77 vCPU-minutes."]}}